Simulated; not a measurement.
{"formula": "K3NaNp2S6", "space_group": "C2/m", "property": "effective masses", "method": {"name": "r²SCAN+rVV10 without spin–orbit coupling or phonons, as the bare bands' conductivity masses, averaged over each edge's carriers at 300 K", "program": "The DFT code and BoltzTraP2 26.3.1"}, "notes": ["A carrier's mass is the harmonic mean over directions.", "The distance to the next band is the least at one k-point, among the states within 0.1 eV of the edge.", "The moments are held in their order, which a real crystal may have lost at 300 K. Another order, even of nearly the same energy, can halve or double a heavy mass.", "Values are capped at 50 mₑ. A heavier mass is only rough, and the interpolation's noise can make it far too light.", "In reality an actinide's 5f bands are much changed by spin–orbit coupling and by correlation, which are left out, so the figures for any edge that is made of them are only a rough guide.", "The remaining notes are on the crystal's structure and ground state.", "A partly filled 5f shell has several states in r²SCAN, and a calculation can end in one that is up to 0.1 eV per atom above the lowest, with another gap and another ranking of the magnetic orders.", "The ground state's moments on neptunium are the spins alone, without the orbital moments that spin–orbit coupling brings. The real moments on neptunium, and their order, may be quite different, or they may vanish.", "r²SCAN puts the filled 5f levels of neptunium too high and the empty ones too low, so the real gap may be much wider than r²SCAN's.", "With spin–orbit coupling a gap in r²SCAN+rVV10 is usually too narrow, so it needn't be nearer the real one than the gap without.", "r²SCAN+rVV10 can choose the wrong magnetic order, or give one to a crystal that really has none."], "caution": "Some of these results are doubtful; see the notes after them.", "structure": {"cell": {"a": 7.074, "b": 12.248, "c": 7.592, "beta": 107.99}, "sites": [["K", "2a", 0, 0, 0], ["K", "4g", 0, 0.3431, 0], ["Na", "2d", 0, 0.5, 0.5], ["Np", "4h", 0, 0.1675, 0.5], ["S", "4i", 0.2115, 0, 0.7021], ["S", "8j", 0.2481, 0.3209, 0.7065]], "relaxed_in": "r²SCAN+rVV10", "starting_structure": "a calculated one from the Alexandria database"}, "values": {"electron_mass_mₑ": 13, "electron_masses_by_direction_mₑ": {"along a": 4.6, "along b": "over 50", "normal to the ab plane": "over 50"}, "electron_density_of_states_mass_mₑ": 13, "effective_density_of_conduction_states_at_300_K_per_cm3": 1.1e+21, "distance_to_the_next_conduction_band_of_its_spin_eV": 0.03, "hole_mass_mₑ": 16, "hole_masses_by_direction_mₑ": {"along a": 5.7, "along b": "over 50", "normal to the ab plane": "over 50"}, "hole_density_of_states_mass_mₑ": 16, "effective_density_of_valence_states_at_300_K_per_cm3": 1.6e+21, "distance_to_the_next_valence_band_of_its_spin_eV": 0.0}, "ground_state": {"method": "r²SCAN+rVV10", "program": "dft", "energy_above_hull_meV_per_atom": 0, "magnetic_order": "antiferromagnetic"}, "notes_on_the_results": {"notes": ["Electrons: 4.57 mₑ along a, 110 along b and 710 normal to the ab plane, with a harmonic mean of 13.1. Their density-of-states mass, with all bands and valleys, is 12.6 mₑ. At the edge's own wavevector, the next band of its spin lies 0.06 eV higher. Among the states within 0.1 eV of the edge, that vertical distance falls to about 0.03 eV.", "Holes: 5.65 mₑ along a, 120 along b and 170 normal to the ab plane, with a harmonic mean of 15.7. Their density-of-states mass, with all bands and valleys, is 15.7 mₑ. At the edge's own wavevector, the next band of its spin lies 0.02 eV lower. Among the states within 0.1 eV of the edge, that vertical distance falls to zero.", "HSE06 puts a band edge in another valley, so the masses may differ from these.", "The gap of these bands, 1.17 eV, is well under HSE06's, 2.60, so their edges may be other states than the real ones, or have other shapes.", "The magnetic cell is twice as large as the crystal's primitive cell. That folds the bands, so the next band can be the same one, brought from another wavevector."], "on_the_method": {"known_error": "We have no test on magnets or on bands as narrow as its electrons' and holes', whose masses depend strongly on the functional, and whose real carriers often hop as small polarons."}}, "run_times": {"this_property": ["r²SCAN+rVV10 single point with band energies, 6 runs (24 atoms, 64 k-points, spin-polarised): from 2.0 min (bands at 1 k-point) to 6.1 min (bands at 320 k-points) on 16 vCPUs, summing to 20 min.", "BoltzTraP2, band interpolation and Boltzmann transport (24 atoms, 24 bands, 184 irreducible k-points): 5 s on 4 vCPUs (AMD EPYC).", "Together these used 5.3 vCPU-hours."]}}